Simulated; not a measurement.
{"formula": "Cs3Li2PuBr9", "space_group": "P-3m1", "property": "Bader charges", "method": {"name": "r²SCAN+U (U = 1 eV on Pu), with Bader's analysis of the density", "program": "our DFT code", "known_error": "In our tests on over 100 crystals, our DFT code's and VASP's mean charges of an element differed by 0.01 e in the median, and by about 0.3 e at most, in perchlorates, where our DFT code's match a calculation with all the electrons."}, "notes": ["Sites are numbered by element in the order of the structure's list, and are given only where an element's atoms differ by 0.05 e or more.", "A Bader charge is not an oxidation state: in a salt it's usually smaller, and in an alloy it also counts how the atoms share the space.", "Our own script averages the atoms' charges, and gives any maximum of the density on a bond between two like atoms of a non-metal or metalloid to those atoms.", "The values leave out spin–orbit coupling.", "The remaining notes are on the crystal's structure and ground state.", "r²SCAN+U can choose the wrong magnetic order, or give one to a crystal that really has none."], "caution": "The crystal's structure or ground state is in some doubt; see the notes after the results.", "structure": {"cell": {"a": 7.837, "c": 9.867}, "sites": [["Cs", "1a", 0, 0, 0], ["Cs", "2d", "1/3", "2/3", 0.3044], ["Li", "2d", "1/3", "2/3", 0.8986], ["Pu", "1b", 0, 0, 0.5], ["Br", "3e", 0.5, 0, 0], ["Br", "6i", 0.1649, 0.8351, 0.6639]], "relaxed_in": "r²SCAN+U (U = 1 eV on Pu)", "starting_structure": "a calculated one from the Alexandria database"}, "values": {"mean_charges_e": {"Cs": 0.87, "Li": 0.91, "Pu": 2.09, "Br": -0.72}, "charges_of_unlike_sites_e": {"Br1": -0.87, "Br2": -0.65}, "mean_basin_volumes_Å3": {"Cs": 40.6, "Li": 4.1, "Pu": 19.0, "Br": 41.6}}, "ground_state": {"method": "r²SCAN+U", "program": "our DFT code", "energy_above_hull_meV_per_atom": 18, "magnetic_order": "antiferromagnetic"}, "notes_on_the_results": {"notes": ["The remaining notes are on the crystal's structure and ground state.", "The ground state's moments on plutonium are the spins alone, without the orbital moments that spin–orbit coupling brings. The real moments on plutonium, and their order, may be quite different, or they may vanish.", "The spins lie 7.8 Å or more apart and hardly couple, so they would be paramagnetic at all but the lowest temperatures."]}, "run_times": {"this_property": ["Our DFT code, r²SCAN+U single point with Bader charges (30 atoms, 72 k-points, spin-polarised): 88 s on 16 vCPUs (Intel Xeon)."]}}